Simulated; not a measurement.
{"fragment": "AlF", "formula": "AlF", "face": "Ni₂Al₃(10-11)", "about": "Part of a network of reactions for the thermal atomic layer deposition of Ni2Al3 on itself. The slab was cut from the crystal at rev-vdW-DF2's lattice (a = 4.023, c = 4.895 Å), and is 8.5 Å thick, with its lowest 56% of atoms held and Al outermost. In rev-vdW-DF2 it had the lowest surface energy of 27 endings of 9 low-index faces that aren't polar, each in its smallest cell, at chemical potentials midway between those of the film's equilibria with its two neighbouring solids. In rev-vdW-DF2's tests of this slab with Cl, CO and an adatom, a finer k-mesh than the energies' moved an energy of adsorption by up to 0.01 eV (0.9%), a wider cell (where the site was the same) by 0.01 eV (0.9%), and more held layers by 0.04 eV (2.9%), where the percentages are of those energies' mean size.", "method": "Plane-wave PAW DFT. rev-vdW-DF2 made the structures and vibrations, from starts that learned potentials proposed, and r²SCAN+rVV10, optB88-vdW and RPBE are single points on those structures. optB88-vdW is close kin to rev-vdW-DF2, so their agreement shows little, and RPBE has no dispersion, so it binds large fragments too weakly. A star marks what is adsorbed. Each fragment is alone in its cell on a clean face, where a film that grows is crowded and rough. Energies are electronic, with no zero-point energy unless they say so. The slab is Al60Ni30, with its lowest 50 atoms held, in a cell of 1.21 nm² by 25 Å, with a dipole correction. Its k-mesh is 2×2 shifted for structures and 3×3 for energies, which are extrapolated from a Gaussian smearing of 0.2 eV. Each energy had a search for lower electronic states. rev-vdW-DF2's also tested for a magnet, and the other methods have spin only where it found one. Free molecules and solids were relaxed in rev-vdW-DF2 too, in cells and meshes of their own, and each method has one cutoff for them and the slab. Atoms count as bonded within 1.22 times the sum of their covalent radii plus 0.1 Å, and hollows of different stacking aren't told apart. Wavenumbers are with the slab held still, so by the reduced mass the stretch of a bond to one of its atoms is too low, by up to about half where that atom is much the lighter.", "search": "The learned potential PET-MAD relaxed 40 starts, which were made by docking it at random sites. It then tried 16 changes to the lowest. Another learned potential relaxed 48 more starts. DFT relaxed 4 of the proposed structures.", "known_errors": ["Against 9 binding energies of H, O and small molecules on Ru, Rh and Ir, derived from measurements, the mean absolute error was 0.33 eV (29% of the mean size) in rev-vdW-DF2, 0.49 (43%) in r²SCAN+rVV10, 0.33 (29%) in optB88-vdW and 0.29 (25%) in RPBE. In rev-vdW-DF2, all of them were too strong. RPBE's error is mostly that of NH₃ and two alkanes, which it binds too weakly or not at all. In rev-vdW-DF2, 7 differences between them of over 0.2 eV (0.61 on average) were 25% off, and 100% had the right sign. So rev-vdW-DF2 missed our pass mark (0.2 eV and 25%, with differences under 50% off and 85% right in sign). Trends between faces are barely tested. No measured case had a halogen, a precursor or a large ligand, or was on Mo or a compound.", "In all 26 whole reactions that were checked against tabulated enthalpies (of metal halides, carbonyls and RuO₄), all four methods put the way from the gaseous precursor to the film too far uphill, by a mean 1.6 to 1.9 eV a molecule (47% to 57% of the mean size). Their spread doesn't show this error, and how it's shared among the steps is unknown.", "A random 75 early fragments were searched again, about three times as hard and from another seed. In rev-vdW-DF2 that found a state over 0.1 eV lower (3% of a mean formation energy) in 6 of them, by at most 0.8 eV. The larger ones among them had had about 50 to 65 starts on PET-MAD, where later ones have 112."], "adsorption_energy_eV": {"reaction": "AlF(g) → AlF*", "rev-vdW-DF2": -2.02, "r²SCAN+rVV10": -2.42, "optB88-vdW": -2.0, "RPBE": -1.98, "range": "0.44 eV, 21% of their mean size (0.42 eV without RPBE)", "signs": "agree"}, "formation_energy_eV": {"reaction": "Al(solid) + HF(g) → AlF* + 0.5 H2(g)", "rev-vdW-DF2": -1.97, "r²SCAN+rVV10": -1.96, "optB88-vdW": -2.15, "RPBE": -1.92, "range": "0.23 eV, 12% of their mean size (0.19 eV without RPBE)", "signs": "agree"}, "desorption": {"about": "Whole, by detailed balance with an ideal gas, assuming that every collision sticks with no barrier, on 15 sites a nm². It may react sooner. The adsorbate's atoms vibrate harmonically on a rigid slab, with imaginary modes and those under 50 cm⁻¹ raised to that, which understates the entropy of what is loosely bound.", "°C": [200, 300, 400], "rev-vdW-DF2_zero_point_change_on_adsorbing_eV": 0.05, "free_energy_of_adsorption_at_10_Pa_eV": {"rev-vdW-DF2": [-0.86, -0.62, -0.4], "r²SCAN+rVV10": [-1.25, -1.02, -0.79], "optB88-vdW": [-0.83, -0.6, -0.37], "RPBE": [-0.81, -0.58, -0.35]}, "log10_rate_constant_per_s": {"rev-vdW-DF2": [-5.0, -1.5, 1.0], "r²SCAN+rVV10": [-9.3, -4.9, -1.9], "optB88-vdW": [-4.8, -1.2, 1.2], "RPBE": [-4.6, -1.1, 1.4], "range": [4.7, 3.8, 3.3], "range_without_RPBE": [4.5, 3.7, 3.1]}}, "in_rev-vdW-DF2": {"bonded": "Al to 4 Al", "bonds_to_the_slab_Å": {"Al1–Al(s)": [2.67, 2.68, 2.68, 2.76]}, "own_bonds_Å": {"Al1–F2": 1.68}, "bader_charge_e": -0.16, "bader_charges_e": {"Al1": 0.74, "F2": -0.9}, "work_function_eV": {"clean": 3.87, "with_it": 4.71}, "largest_move_of_a_slab_atom_Å": 0.43, "wavenumbers_cm-1": "73 79 179 186 193 775", "poses_and_their_eV_above_it_on_the_structures_mesh": [["Al to 4 Al", 0.0], ["Al to 4 Al", 0.16], ["Al to 4 Al; F to 1 Al", 0.22], ["Al to 4 Al; F to 1 Al", 0.5]], "structure_Å": "Al1 0.00 0.00 2.02; F2 0.14 0.24 3.68; Al(s) 0.97 1.63 0.01; Al(s) -1.01 -1.69 0.23; Al(s) -1.65 1.03 0.17; Al(s) 1.69 -0.97 0.17"}, "run_times": ["a search for a fragment's poses with the learned potential PET-MAD (92 atoms): 109 s on 16 vCPUs (Intel Xeon).", "relaxations with a learned potential, and not DFT (92 atoms): 4 s on one shared H100.", "rev-vdW-DF2 relaxation of a slab, 5 runs (90 to 92 atoms): 31 to 114 s each on 16 vCPUs (AMD EPYC, Intel Xeon).", "rev-vdW-DF2 single point on a slab, with a search for lower electronic states, 3 runs (90 to 92 atoms): 43 to 650 s each on 16 vCPUs (AMD EPYC, Intel Xeon).", "r²SCAN+rVV10 single point on a slab, with a search for lower electronic states, 2 runs (90 to 92 atoms): 135 to 147 s each on 16 vCPUs (AMD EPYC, Intel Xeon).", "optB88-vdW single point on a slab, with a search for lower electronic states, 2 runs (90 to 92 atoms): 32 to 67 s each on 16 vCPUs (AMD EPYC, Intel Xeon).", "RPBE single point on a slab, with a search for lower electronic states, 2 runs (90 to 92 atoms): 42 to 63 s each on 16 vCPUs (AMD EPYC, Intel Xeon).", "rev-vdW-DF2 force constants of an adsorbate by finite differences in the DFT code (92 atoms): 231 s on 16 vCPUs (AMD EPYC)."]}